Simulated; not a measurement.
{"formula": "Cu3NbTe3Se", "space_group": "R3m", "property": "piezoelectric response", "method": {"name": "r²SCAN+rVV10, from the Berry phases and stresses of strained cells, the Born charges and the vibrations at Γ, at 0 K, with the response to a field in r²SCAN", "program": "dft", "known_error": "In our tests of r²SCAN on three crystals like wurtzite, d₃₃ was 2 to 20% from the measured one, and a soft crystal's coefficients, or those whose electrons' and atoms' parts largely cancel, can be much further off."}, "notes": ["The coefficients are the independent ones of one domain, in Voigt's notation, with x along a and y in the plane of a and b. e is for a held strain, and d for a free crystal. Both change sign in the inverted crystal.", "The values leave out spin–orbit coupling.", "The remaining notes are on the crystal's structure and ground state.", "r²SCAN+rVV10 puts Cu's and Ag's filled d levels too high, so such a compound's gap is typically 0.6 to 1.1 eV too narrow, and can close."], "structure": {"cell": {"a": 8.211, "c": 10.215}, "sites": [["Cu", "9b", 0.1641, 0.8359, 0], ["Nb", "3a", 0, 0, 0.1675], ["Te", "9b", 0.1757, 0.8243, 0.2538], ["Se", "3a", 0, 0, 0.9278]], "relaxed_in": "r²SCAN+rVV10", "starting_structure": "a calculated one from the Open Quantum Materials Database"}, "values": {"largest_longitudinal_e_C_per_m2": 0.18, "largest_longitudinal_d_pC_per_N": 3.3, "largest_shear_d_pC_per_N": 4.6, "size_of_hydrostatic_d_pC_per_N": 1.6, "largest_longitudinal_g_mV_m_per_N": 41.8, "largest_thickness_coupling_k2_percent": 0.6, "largest_shear_thickness_coupling_k2_percent": 0.6, "largest_clamped_film_e31f_C_per_m2": 0.15, "largest_harvesting_figure_GPa": 0.27, "e_C_per_m2": {"e15": 0.08, "e22": 0.06, "e31": 0.02, "e33": -0.18}, "d_pC_per_N": {"d15": 3.4, "d22": 1.3, "d31": 0.8, "d33": -3.3}, "elastic_constants_GPa": {"C11": 78.5, "C12": 24.9, "C13": 20.7, "C33": 65.2, "C44": 24.7, "C14": 1.6}}, "ground_state": {"method": "r²SCAN+rVV10", "program": "dft", "energy_above_hull_meV_per_atom": 2, "magnetic_order": "none"}, "notes_on_the_results": {"notes": ["The longitudinal e is largest in size along c, at −0.18 C/m². Of that, +0.14 comes from the electrons with the atoms held, and −0.32 from the atoms' shifts, to which the vibration at 300 cm⁻¹ (53% Nb and 40% Se, by kinetic energy) gives −0.21.", "A plate's most nearly longitudinal thickness vibration has a coupling k² of up to 0.6%, with the plate's normal along c. Along it, the static permittivity with the cell held is 8.9, and the stiffness against stretching is 65 GPa. A shear thickness vibration's k² is up to 0.6%, with the normal along (x, y, z) = (0.00, 0.53, 0.85). Its motion is along (x, y, z) = (0.00, 0.83, −0.56), with an e of 0.11 C/m² in size and a stiffness at zero field of 24.7 GPa. The static permittivity along that normal is 9.0.", "In a film that its substrate holds in the plane, the transverse coefficient e₃₁,f, which is the charge on its faces for a stretch in the plane, is up to 0.15 C/m² in size, with the film's normal along (x, y, z) = (0.83, 0.00, 0.55). With that normal, e₃₁,f is −0.15 C/m² for a stretch along (x, y, z) = (−0.54, −0.18, 0.82), against 0.00 for one across that. Of the −0.15, +0.10 comes from the electrons with the atoms held, and −0.25 from the atoms' shifts. The harvesting figure e₃₁,f²/ε is up to 0.27 GPa, with the normal along (x, y, z) = (0.83, 0.00, 0.55), where the film's relative permittivity is 9.2.", "In size, the largest longitudinal d is 3.3 pC/N, along c. The largest voltage coefficient g of a plate with electrodes on its faces, which is d over the free crystal's permittivity, both along its normal, is 41.8 mV m/N, along c. The largest shear coefficient of any cut is 4.6 pC/N in size, with the field along (x, y, z) = (0.00, 0.55, 0.84), and the shear in a plane that contains the field. The hydrostatic coefficient, which is the polarisation that an equal pressure on all sides gives, is 1.6 pC/N in size. For a field along the polar axis, in whichever sense gives the larger result, the least of the three principal strain coefficients is −0.9 pC/N."]}, "run_times": {"this_property": ["r²SCAN+rVV10 finite-difference Γ-point phonons with their ground state (8 atoms, 108 k-points): 52 s on 16 vCPUs (AMD EPYC).", "r²SCAN DFPT permittivity and Born charges with their ground state (8 atoms, 108 k-points, further k-points of its own for the field's response): 23 s on 16 vCPUs (AMD EPYC).", "r²SCAN+rVV10 single point with Berry-phase polarisation, 5 runs (8 atoms, 6×6×6 k-mesh): 21 to 36 s each on 4 vCPUs (AMD EPYC), summing to 2.7 min.", "Together these used 31 vCPU-minutes."]}}